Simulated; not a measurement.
{"material": "amorphous Ti₀.₉Sn₀.₁O₁.₇₁N₀.₁₉ on GaN", "family": "amorphous insulators on GaN and silicon carbide", "design": {"channel": "GaN", "host": "Ti", "guest": "Sn", "share": 0.1, "nitrogen": 0.1}, "what": "one cell of amorphous Ti₀.₉Sn₀.₁O₁.₇₁N₀.₁₉", "formula": "Sn4Ti33N8O62", "method": "Quenched from the melt with the learned potential PET-MAD, which also gave the vibrations, and relaxed with its cell in r²SCAN (our DFT code). The gap with vibrations is from one snapshot, so its difference from the gap at rest is noisy. A gap is at Γ. It passes over one filled level for every 20 anions, and up to as many empty ones that are spread over fewer than ten atoms. The optical permittivity is from r²SCAN in VASP.", "check_against_measurements": {"summary": "Barriers for holes were compared with 18 photoemission values from three groups, mostly of simple oxides on GaN. A change of insulator within one group's values was 0.63 eV off, against 1.03 eV for predicting no change, but among the metal oxides alone it was hardly better than predicting no change. Barriers for electrons failed the same check (1.6 eV off, no better than no change), and oxynitrides, the interface's own dipole and the other properties are unchecked.", "properties": {"barrier for holes": {"bar": "missed, with an error in a change of 0.63 eV, where 0.5 was allowed and predicting no change gives 1.03", "least_change_taken_as_resolved": "0.65 eV"}}, "failed": {"barrier for electrons": "an error in a change of 1.63 eV, against a bar of 0.50 and 1.60 for predicting no change"}}, "known_limit": "Against 12 measured cases on GaN and SiC, ten of this method's conduction edges were within about 0.8 eV, as often high as low. MgO's was about 3 eV too low, and that of an oxide of Al and Ti 1.5 eV too high. So a change in the barrier for electrons between insulators was no better than predicting none.", "caveats": ["By our own rule, a cell is partly crystallised if its cations' strongest Bragg peak is over half a perfect crystal's. Glassy ones have 0.15 to 0.4 of it, and some lie between.", "The hybrid's gaps of these glasses can miss those of real films by about 2 eV either way. Silica's is 9.9 eV against a measured 8.9 (Afanas'ev and Stesmans, 2000), and MgO's barriers on GaN are 2.3 eV for holes and 0.1 for electrons, against a measured 1.2 and 2.8 (Supardan and colleagues, 2019)."], "quench_ps": 14.7, "partly_crystallised": false, "gap_ev": {"r2scan": 2.883, "hse06": 3.802, "dielectric_dependent_pbe0": 4.144, "dielectric_dependent_pbe0_with_vibrations": 4.032}, "cations": {"Sn": {"anions_around": 5.75, "median_bond_angstrom": 2.092}, "Ti": {"anions_around": 5.364, "median_bond_angstrom": 1.942}}, "largest_force_left_ev_angstrom": 0.165, "structure_from_learned_potential": {"lattice_angstrom": [[11.256, 0.0, 0.0], [0.0, 11.256, 0.0], [0.0, 0.0, 11.256]], "sites_fractional": [["Ti", 0.5241, 0.5222, 0.6289], ["Sn", 0.3547, 0.6116, 0.4225], ["Ti", 0.9671, 0.6348, 0.0437], ["O", 0.1846, 0.8844, 0.1921], ["Ti", 0.7305, 0.9213, 0.4208], ["O", 0.4982, 0.5047, 0.0689], ["Ti", 0.475, 0.1559, 0.2286], ["O", 0.113, 0.9151, 0.41], ["O", 0.5185, 0.6317, 0.4895], ["O", 0.2109, 0.2907, 0.6801], ["O", 0.834, 0.6762, 0.1532], ["Ti", 0.2515, 0.5674, 0.706], ["O", 0.4527, 0.8527, 0.1287], ["O", 0.8494, 0.6639, 0.7086], ["O", 0.6352, 0.473, 0.3676], ["O", 0.4112, 0.3232, 0.921], ["O", 0.9872, 0.198, 0.5949], ["N", 0.5959, 0.6354, 0.2174], ["Sn", 0.4561, 0.9099, 0.3724], ["Ti", 0.0307, 0.2914, 0.3573], ["Sn", 0.2908, 0.3065, 0.5101], ["Ti", 0.8833, 0.0831, 0.6435], ["O", 0.1962, 0.1021, 0.138], ["O", 0.2223, 0.7141, 0.7811], ["Ti", 0.7884, 0.5139, 0.7077], ["N", 0.8854, 0.4323, 0.5892], ["O", 0.394, 0.6546, 0.9325], ["Ti", 0.2698, 0.2752, 0.8324], ["Ti", 0.7576, 0.2247, 0.8318], ["O", 0.8357, 0.5974, 0.9504], ["O", 0.0156, 0.3685, 0.8003], ["Ti", 0.7919, 0.8017, 0.6424], ["O", 0.8514, 0.8565, 0.3202], ["N", 0.5924, 0.0557, 0.3402], ["O", 0.319, 0.4902, 0.5549], ["O", 0.8124, 0.0695, 0.436], ["Ti", 0.5453, 0.942, 0.6858], ["O", 0.7444, 0.1765, 0.6614], ["Ti", 0.3693, 0.4723, 0.9762], ["Ti", 0.4834, 0.6977, 0.0909], ["O", 0.0266, 0.4867, 0.0321], ["O", 0.7928, 0.1703, 0.2014], ["O", 0.649, 0.8042, 0.7423], ["N", 0.3484, 0.0315, 0.2975], ["Ti", 0.0295, 0.354, 0.6311], ["Ti", 0.652, 0.6454, 0.3789], ["O", 0.5073, 0.0949, 0.6083], ["O", 0.7778, 0.3785, 0.8038], ["O", 0.6865, 0.9447, 0.5842], ["O", 0.4334, 0.8424, 0.7682], ["Ti", 0.5467, 0.4602, 0.2289], ["O", 0.4923, 0.3647, 0.6177], ["O", 0.5628, 0.0219, 0.8304], ["O", 0.3495, 0.2585, 0.2343], ["O", 0.6111, 0.5617, 0.7726], ["O", 0.4306, 0.8812, 0.5494], ["O", 0.3471, 0.7641, 0.3298], ["N", 0.1036, 0.3907, 0.4685], ["O", 0.7177, 0.4399, 0.1153], ["O", 0.8168, 0.5812, 0.3675], ["Ti", 0.2337, 0.7451, 0.9428], ["O", 0.6591, 0.1992, 0.9791], ["O", 0.2775, 0.6786, 0.1049], ["Ti", 0.0732, 0.8469, 0.5457], ["Ti", 0.7787, 0.4223, 0.455], ["Ti", 0.5894, 0.2266, 0.6164], ["N", 0.6082, 0.7084, 0.9817], ["O", 0.8831, 0.1086, 0.8016], ["O", 0.1032, 0.1484, 0.3679], ["O", 0.2685, 0.4274, 0.085], ["O", 0.5866, 0.2446, 0.7853], ["O", 0.8692, 0.3215, 0.3609], ["Ti", 0.309, 0.8127, 0.6519], ["Ti", 0.0139, 0.3478, 0.953], ["Ti", 0.7174, 0.6008, 0.0639], ["Ti", 0.1781, 0.0232, 0.3005], ["O", 0.8726, 0.2734, 0.9884], ["O", 0.4172, 0.6293, 0.7005], ["O", 0.1886, 0.9148, 0.6435], ["O", 0.4524, 0.1029, 0.0702], ["N", 0.2237, 0.7, 0.5525], ["O", 0.1005, 0.5277, 0.6541], ["O", 0.0383, 0.6876, 0.2096], ["O", 0.0736, 0.7288, 0.9701], ["O", 0.1608, 0.2618, 0.9615], ["Ti", 0.2001, 0.7263, 0.2324], ["Ti", 0.9067, 0.7097, 0.3115], ["Sn", 0.3238, 0.9733, 0.0995], ["Ti", 0.5015, 0.1536, 0.8969], ["O", 0.2672, 0.8973, 0.9516], ["O", 0.0856, 0.3222, 0.2059], ["O", 0.5884, 0.2782, 0.2225], ["O", 0.6849, 0.5146, 0.5771], ["N", 0.9274, 0.9096, 0.6159], ["O", 0.0018, 0.6984, 0.4627], ["Ti", 0.7174, 0.1692, 0.3496], ["Ti", 0.1081, 0.5782, 0.4931], ["O", 0.6739, 0.2795, 0.4733], ["O", 0.605, 0.8199, 0.3568], ["Ti", 0.5381, 0.7046, 0.8266], ["O", 0.1911, 0.5911, 0.3455], ["Ti", 0.7432, 0.2758, 0.0954], ["Ti", 0.2196, 0.2759, 0.135], ["O", 0.7532, 0.7533, 0.4948], ["O", 0.3484, 0.1366, 0.8311], ["O", 0.2669, 0.4669, 0.8325], ["O", 0.4108, 0.489, 0.3046]]}, "structure_after_r2scan": {"lattice_angstrom": [[11.487, -0.292, 0.363], [-0.292, 11.228, -0.17], [0.363, -0.17, 11.096]], "sites_fractional": [["Ti", 0.5182, 0.5151, 0.6245], ["Sn", 0.3653, 0.6309, 0.4267], ["Ti", 0.9829, 0.6328, 0.0453], ["O", 0.2273, 0.8358, 0.1461], ["Ti", 0.7576, 0.9021, 0.4448], ["O", 0.4594, 0.5254, 0.0887], ["Ti", 0.4573, 0.1715, 0.2583], ["O", 0.1161, 0.8791, 0.3806], ["O", 0.527, 0.6316, 0.4992], ["O", 0.2281, 0.2864, 0.6708], ["O", 0.8551, 0.6811, 0.1615], ["Ti", 0.2566, 0.5702, 0.727], ["O", 0.4915, 0.8758, 0.1344], ["O", 0.8551, 0.676, 0.7189], ["O", 0.6427, 0.4784, 0.3611], ["O", 0.396, 0.3417, 0.9168], ["O", 0.9723, 0.2071, 0.5592], ["N", 0.6072, 0.6463, 0.2225], ["Sn", 0.4748, 0.9075, 0.3273], ["Ti", 0.0289, 0.2574, 0.389], ["Sn", 0.2993, 0.3356, 0.5088], ["Ti", 0.8577, 0.0885, 0.6282], ["O", 0.1843, 0.0712, 0.131], ["O", 0.2404, 0.7222, 0.7875], ["Ti", 0.7828, 0.5242, 0.705], ["N", 0.8941, 0.4538, 0.58], ["O", 0.4125, 0.7216, 0.953], ["Ti", 0.2599, 0.2834, 0.8282], ["Ti", 0.7409, 0.2445, 0.8193], ["O", 0.8568, 0.6041, 0.9522], ["O", 0.0045, 0.3486, 0.7899], ["Ti", 0.7969, 0.8091, 0.6679], ["O", 0.8736, 0.8429, 0.3398], ["N", 0.5688, 0.0762, 0.3168], ["O", 0.3356, 0.5044, 0.5655], ["O", 0.802, 0.0635, 0.4216], ["Ti", 0.5634, 0.9575, 0.7131], ["O", 0.7408, 0.2094, 0.6447], ["Ti", 0.3305, 0.4634, 0.0202], ["Ti", 0.5046, 0.7069, 0.0936], ["O", 0.0268, 0.477, 0.0308], ["O", 0.7732, 0.1963, 0.1923], ["O", 0.6582, 0.83, 0.7776], ["N", 0.3442, 0.0149, 0.277], ["Ti", 0.0152, 0.3667, 0.6258], ["Ti", 0.6608, 0.6472, 0.3797], ["O", 0.5225, 0.0823, 0.6087], ["O", 0.773, 0.4027, 0.809], ["O", 0.7162, 0.967, 0.6137], ["O", 0.4497, 0.8378, 0.7242], ["Ti", 0.543, 0.4696, 0.232], ["O", 0.4686, 0.3496, 0.594], ["O", 0.5385, 0.0373, 0.8521], ["O", 0.3704, 0.2377, 0.3809], ["O", 0.6245, 0.5892, 0.7474], ["O", 0.4022, 0.8641, 0.4929], ["O", 0.3775, 0.7337, 0.2813], ["N", 0.1234, 0.3775, 0.4644], ["O", 0.7027, 0.4568, 0.1029], ["O", 0.8225, 0.5835, 0.3788], ["Ti", 0.2423, 0.7631, 0.9521], ["O", 0.6379, 0.2203, 0.9676], ["O", 0.2479, 0.6119, 0.0713], ["Ti", 0.0685, 0.8486, 0.5367], ["Ti", 0.7815, 0.4212, 0.4483], ["Ti", 0.5823, 0.2304, 0.6061], ["N", 0.6253, 0.6947, 0.9796], ["O", 0.852, 0.1172, 0.786], ["O", 0.1243, 0.1279, 0.373], ["O", 0.2733, 0.3588, 0.1303], ["O", 0.5753, 0.261, 0.7756], ["O", 0.8785, 0.3175, 0.3724], ["Ti", 0.3091, 0.8305, 0.628], ["Ti", 0.9935, 0.3428, 0.9472], ["Ti", 0.7359, 0.6154, 0.066], ["Ti", 0.1812, 0.0032, 0.2897], ["O", 0.8477, 0.2804, 0.9785], ["O", 0.4241, 0.5948, 0.7426], ["O", 0.1833, 0.9211, 0.6253], ["O", 0.4281, 0.1382, 0.0729], ["N", 0.2329, 0.6953, 0.5563], ["O", 0.1136, 0.516, 0.6583], ["O", 0.0545, 0.6648, 0.2123], ["O", 0.0801, 0.7387, 0.9703], ["O", 0.1318, 0.2511, 0.9543], ["Ti", 0.2172, 0.6888, 0.2133], ["Ti", 0.9271, 0.6986, 0.3172], ["Sn", 0.3516, 0.9731, 0.0878], ["Ti", 0.4775, 0.1845, 0.9039], ["O", 0.2886, 0.9167, 0.9346], ["O", 0.0475, 0.2701, 0.2109], ["O", 0.5585, 0.3001, 0.1992], ["O", 0.6764, 0.464, 0.5873], ["N", 0.9256, 0.916, 0.5965], ["O", 0.0094, 0.6875, 0.4752], ["Ti", 0.7121, 0.1604, 0.3415], ["Ti", 0.1157, 0.5761, 0.4993], ["O", 0.6635, 0.2759, 0.4506], ["O", 0.6282, 0.8381, 0.371], ["Ti", 0.5426, 0.7112, 0.8296], ["O", 0.2049, 0.5833, 0.3499], ["Ti", 0.7133, 0.2921, 0.09], ["Ti", 0.1657, 0.232, 0.1169], ["O", 0.7409, 0.7494, 0.5272], ["O", 0.3364, 0.149, 0.8316], ["O", 0.2444, 0.4697, 0.8588], ["O", 0.4158, 0.4818, 0.3318]]}, "run_times": ["r²SCAN and HSE06 on the channel's crystal in our DFT code (4 atoms): 11 s on 16 vCPUs (Intel Xeon).", "melt, quench and vibrations of the glass with PET-MAD, 6 runs (107 atoms): 1,695 to 3,002 s each on 4 vCPUs (AMD EPYC).", "r²SCAN relaxation of the glass in our DFT code, 6 runs (107 atoms): 358 to 1,811 s each on 16 vCPUs (Intel Xeon).", "levels of the glass in our DFT code, once with HSE06 and twice with dielectric-dependent PBE0, 6 runs (107 atoms): 450 to 1,489 s each on 16 vCPUs (Intel Xeon).", "melt and quench of the insulator on the channel with PET-MAD, 10 runs (290 atoms): 1,040 to 1,725 s each on 16 vCPUs (AMD EPYC).", "r²SCAN relaxation of the stack in our DFT code, 10 runs (380 atoms): 795 to 1,694 s each on 16 vCPUs (Intel Xeon)."]}